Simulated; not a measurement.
{"series": "Ions by the loss of X from YH2X, in the gas", "what_changes": "the ligand X", "about": "These values are gathered from the members' own records, and the series may have further members that aren't given here. A pair of members is compared in the methods that have both. The methods disagree on it if two put it in opposite orders, each by more than any stated margin, and it's otherwise too close to tell if one is within that margin. Signs are counted likewise. A percentage is null where the mean size is within the margin. Agreement between methods doesn't show that they're right.", "quantities": [{"quantity": "the threshold at 0 K of dissociative attachment, with the electron on what is lost, in eV", "methods_and_checks": ["A threshold is the least energy that an electron has to bring for the parts at rest, with no barrier or resonance calculated, and a negative one means that the step gives out energy. Single points in PySCF, in a triple-zeta basis with diffuse functions (quadruple zeta for CCSD(T)), on ωB97X-D3(BJ) structures, with a shared spin–orbit shift and, unless the value is vertical, zero-point energy. A member may never have been made. Each ion has the lowest form that any start reached. Other isomers weren't searched for, and may lie lower. Thresholds of attachment aren't checked against measurements."], "members": [{"member": "e⁻ + YH3 → YH2 + H⁻ (X = H)", "ωB97M-V": 2.35, "PBE0-D3(BJ)": 2.31, "r²SCAN-D4": 2.25, "B2GP-PLYP-D3(BJ)": 2.45, "CCSD(T)": 2.37}, {"member": "e⁻ + YH2(NH2) → YH2 + NH2⁻ (X = NH2, amido)", "ωB97M-V": 3.74, "PBE0-D3(BJ)": 3.69, "r²SCAN-D4": 3.65, "B2GP-PLYP-D3(BJ)": 3.71, "CCSD(T)": 3.7}, {"member": "e⁻ + YH2(OH) → YH2 + OH⁻ (X = OH, hydroxo)", "ωB97M-V": 3.96, "PBE0-D3(BJ)": 3.85, "r²SCAN-D4": 3.84, "B2GP-PLYP-D3(BJ)": 3.9, "CCSD(T)": 3.94}], "agreement": {"margin": 0.05, "all methods": {"on_each_member's_sign": {"agree": 3, "disagree": 0}, "on_each_pair's_order": {"agree": 3, "disagree": 0}}, "PBE0-D3(BJ) against ωB97M-V": {"on_each_member's_sign": {"agree": 3, "disagree": 0}, "on_each_pair's_order": {"agree": 3, "disagree": 0}, "mean_difference": -0.0667, "mean_absolute_difference_as_percent_of_the_mean_size": 2.0, "mean_absolute_difference_in_changes_between_members_as_percent_of_their_mean_size": 4.3}, "r²SCAN-D4 against ωB97M-V": {"on_each_member's_sign": {"agree": 3, "disagree": 0}, "on_each_pair's_order": {"agree": 3, "disagree": 0}, "mean_difference": -0.103, "mean_absolute_difference_as_percent_of_the_mean_size": 3.1, "mean_absolute_difference_in_changes_between_members_as_percent_of_their_mean_size": 1.9}, "B2GP-PLYP-D3(BJ) against ωB97M-V": {"on_each_member's_sign": {"agree": 3, "disagree": 0}, "on_each_pair's_order": {"agree": 3, "disagree": 0}, "mean_difference": 0.00333, "mean_absolute_difference_as_percent_of_the_mean_size": 1.9, "mean_absolute_difference_in_changes_between_members_as_percent_of_their_mean_size": 9.9}, "CCSD(T) against ωB97M-V": {"on_each_member's_sign": {"agree": 3, "disagree": 0}, "on_each_pair's_order": {"agree": 3, "disagree": 0}, "mean_difference": -0.0133, "mean_absolute_difference_as_percent_of_the_mean_size": 0.8, "mean_absolute_difference_in_changes_between_members_as_percent_of_their_mean_size": 3.7}}}, {"quantity": "the threshold at 0 K of dissociative ionisation, in eV", "methods_and_checks": ["A threshold is the least energy that an electron has to bring for the parts at rest, with no barrier or resonance calculated, and a negative one means that the step gives out energy. Single points in PySCF, in a triple-zeta basis with diffuse functions (quadruple zeta for CCSD(T)), on ωB97X-D3(BJ) structures, with a shared spin–orbit shift and, unless the value is vertical, zero-point energy. A member may never have been made. Each ion has the lowest form that any start reached. Other isomers weren't searched for, and may lie lower. The check that follows covers only the members that are marked as within it. On 16 measured thresholds of dissociative ionisation (of halomethanes, three hydrides and three carbonyls), ωB97M-V is off by a mean of 0.25 eV (2.1%), which passes the limit of 3% that was set beforehand, as do its trends."], "members": [{"member": "e⁻ + YH3 → YH2⁺ + H + 2 e⁻ (X = H)", "ωB97M-V": 9.26, "PBE0-D3(BJ)": 9.11, "r²SCAN-D4": 9.16, "B2GP-PLYP-D3(BJ)": 9.16, "CCSD(T)": 9.29}, {"member": "e⁻ + YH2(NH2) → YH2⁺ + NH2 + 2 e⁻ (X = NH2, amido)", "ωB97M-V": 10.56, "PBE0-D3(BJ)": 10.45, "r²SCAN-D4": 10.4, "B2GP-PLYP-D3(BJ)": 10.55, "CCSD(T)": 10.61}, {"member": "e⁻ + YH2(OH) → YH2⁺ + OH + 2 e⁻ (X = OH, hydroxo)", "ωB97M-V": 11.81, "PBE0-D3(BJ)": 11.65, "r²SCAN-D4": 11.68, "B2GP-PLYP-D3(BJ)": 11.83, "CCSD(T)": 11.92}], "agreement": {"margin": 0.05, "all methods": {"on_each_member's_sign": {"agree": 3, "disagree": 0}, "on_each_pair's_order": {"agree": 3, "disagree": 0}}, "PBE0-D3(BJ) against ωB97M-V": {"on_each_member's_sign": {"agree": 3, "disagree": 0}, "on_each_pair's_order": {"agree": 3, "disagree": 0}, "mean_difference": -0.14, "mean_absolute_difference_as_percent_of_the_mean_size": 1.3, "mean_absolute_difference_in_changes_between_members_as_percent_of_their_mean_size": 2.0}, "r²SCAN-D4 against ωB97M-V": {"on_each_member's_sign": {"agree": 3, "disagree": 0}, "on_each_pair's_order": {"agree": 3, "disagree": 0}, "mean_difference": -0.13, "mean_absolute_difference_as_percent_of_the_mean_size": 1.2, "mean_absolute_difference_in_changes_between_members_as_percent_of_their_mean_size": 2.4}, "B2GP-PLYP-D3(BJ) against ωB97M-V": {"on_each_member's_sign": {"agree": 3, "disagree": 0}, "on_each_pair's_order": {"agree": 3, "disagree": 0}, "mean_difference": -0.03, "mean_absolute_difference_as_percent_of_the_mean_size": 0.4, "mean_absolute_difference_in_changes_between_members_as_percent_of_their_mean_size": 4.7}, "CCSD(T) against ωB97M-V": {"on_each_member's_sign": {"agree": 3, "disagree": 0}, "on_each_pair's_order": {"agree": 3, "disagree": 0}, "mean_difference": 0.0633, "mean_absolute_difference_as_percent_of_the_mean_size": 0.6, "mean_absolute_difference_in_changes_between_members_as_percent_of_their_mean_size": 3.1}}}, {"quantity": "the threshold at 0 K of dissociative attachment, with the electron on what remains, in eV", "methods_and_checks": ["A threshold is the least energy that an electron has to bring for the parts at rest, with no barrier or resonance calculated, and a negative one means that the step gives out energy. Single points in PySCF, in a triple-zeta basis with diffuse functions (quadruple zeta for CCSD(T)), on ωB97X-D3(BJ) structures, with a shared spin–orbit shift and, unless the value is vertical, zero-point energy. A member may never have been made. Each ion has the lowest form that any start reached. Other isomers weren't searched for, and may lie lower. Thresholds of attachment aren't checked against measurements."], "members": [{"member": "e⁻ + YH3 → YH2⁻ + H (X = H)", "note": "In the reference determinant of CCSD(T), YH2⁻ is a mixture of spins (⟨S²⟩ is 0.41, against 0.00 for a pure singlet), which makes CCSD(T) less sure.", "ωB97M-V": 2.3, "PBE0-D3(BJ)": 2.13, "r²SCAN-D4": 2.06, "B2GP-PLYP-D3(BJ)": 2.14, "CCSD(T)": 2.04}, {"member": "e⁻ + YH2(NH2) → YH2⁻ + NH2 (X = NH2, amido)", "note": "In the reference determinant of CCSD(T), YH2⁻ is a mixture of spins (⟨S²⟩ is 0.41, against 0.00 for a pure singlet), which makes CCSD(T) less sure.", "ωB97M-V": 3.6, "PBE0-D3(BJ)": 3.47, "r²SCAN-D4": 3.3, "B2GP-PLYP-D3(BJ)": 3.53, "CCSD(T)": 3.37}, {"member": "e⁻ + YH2(OH) → YH2⁻ + OH (X = OH, hydroxo)", "note": "In the reference determinant of CCSD(T), YH2⁻ is a mixture of spins (⟨S²⟩ is 0.41, against 0.00 for a pure singlet), which makes CCSD(T) less sure.", "ωB97M-V": 4.85, "PBE0-D3(BJ)": 4.66, "r²SCAN-D4": 4.58, "B2GP-PLYP-D3(BJ)": 4.81, "CCSD(T)": 4.68}], "agreement": {"margin": 0.05, "all methods": {"on_each_member's_sign": {"agree": 3, "disagree": 0}, "on_each_pair's_order": {"agree": 3, "disagree": 0}}, "PBE0-D3(BJ) against ωB97M-V": {"on_each_member's_sign": {"agree": 3, "disagree": 0}, "on_each_pair's_order": {"agree": 3, "disagree": 0}, "mean_difference": -0.163, "mean_absolute_difference_as_percent_of_the_mean_size": 4.6, "mean_absolute_difference_in_changes_between_members_as_percent_of_their_mean_size": 2.4}, "r²SCAN-D4 against ωB97M-V": {"on_each_member's_sign": {"agree": 3, "disagree": 0}, "on_each_pair's_order": {"agree": 3, "disagree": 0}, "mean_difference": -0.27, "mean_absolute_difference_as_percent_of_the_mean_size": 7.5, "mean_absolute_difference_in_changes_between_members_as_percent_of_their_mean_size": 2.4}, "B2GP-PLYP-D3(BJ) against ωB97M-V": {"on_each_member's_sign": {"agree": 3, "disagree": 0}, "on_each_pair's_order": {"agree": 3, "disagree": 0}, "mean_difference": -0.09, "mean_absolute_difference_as_percent_of_the_mean_size": 2.5, "mean_absolute_difference_in_changes_between_members_as_percent_of_their_mean_size": 4.7}, "CCSD(T) against ωB97M-V": {"on_each_member's_sign": {"agree": 3, "disagree": 0}, "on_each_pair's_order": {"agree": 3, "disagree": 0}, "mean_difference": -0.22, "mean_absolute_difference_as_percent_of_the_mean_size": 6.1, "mean_absolute_difference_in_changes_between_members_as_percent_of_their_mean_size": 3.5}}}]}